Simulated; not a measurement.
{"formula": "Sr3La2N4", "space_group": "C2/m", "property": "electric field gradients and quadrupole couplings", "method": {"name": "r²SCAN", "program": "dft", "known_error": "In our tests on 74 crystals, 83 quadrupole couplings of various elements lay typically 10% from the measured ones, and within 25% four times in five, though small ones can be far off."}, "notes": ["The gradients are for atoms at rest. Vzz is the tensor's principal value of largest size. A coupling is the size of eQVzz/h, for the isotope's tabulated quadrupole moment Q (Stone, IAEA, INDC(NDS)-0833, 2021). A site's number counts its element's sites in the structure's order."], "caution": "Some of these results are doubtful; see the notes after them.", "values": {"sites": {"Sr1": {"Vzz_1e21_V_per_m2": 5.44, "asymmetry": 0.81, "isotope": "87Sr", "quadrupole_coupling_size_MHz": 40.1, "highest_NQR_line_MHz": 6.32}, "Sr2": {"Vzz_1e21_V_per_m2": 9.94, "asymmetry": 0.04, "isotope": "87Sr", "quadrupole_coupling_size_MHz": 73.3, "highest_NQR_line_MHz": 12.2}, "La": {"Vzz_1e21_V_per_m2": -34.5, "asymmetry": 0.5, "isotope": "139La", "quadrupole_coupling_size_MHz": 172, "highest_NQR_line_MHz": 35.9}, "N1": {"Vzz_1e21_V_per_m2": -0.73, "asymmetry": 0.88, "Vzz_axis": "at 86° to its shortest bond (to La)", "isotope": "14N", "quadrupole_coupling_size_MHz": 0.361, "highest_NQR_line_MHz": 0.351}, "N2": {"Vzz_1e21_V_per_m2": 1.82, "asymmetry": 0.83, "Vzz_axis": "at 75° to its shortest bond (to La)", "isotope": "14N", "quadrupole_coupling_size_MHz": 0.899, "highest_NQR_line_MHz": 0.861}}}, "structure": {"cell": {"a": 12.61, "b": 3.774, "c": 9.511, "beta": 120.64}, "sites": [["Sr", "2a", 0, 0, 0], ["Sr", "4i", 0.2085, 0, 0.8254], ["La", "4i", 0.3915, 0, 0.6307], ["N", "4i", 0.2004, 0, 0.3199], ["N", "4i", 0.4104, 0, 0.1236]], "relaxed_in": "r²SCAN", "starting_structure": "a calculated one from the Alexandria database"}, "ground_state": {"method": "r²SCAN", "program": "dft", "energy_above_hull_meV_per_atom": 60, "magnetic_order": "none"}, "notes_on_the_results": {"notes": ["By Löwdin's projections, N1's p orbital along the axis of Vzz holds 1.41 electrons, and the two across it 1.35 each on average; N2's p orbital along the axis of Vzz holds 1.36 electrons, and the two across it 1.41 each on average. These counts move charge from anions to cations, so they compare only between sites with like neighbours, and to about 0.03 electron. In our tests an imbalance of under 0.2 electron followed the gradient poorly.", "At Sr1, Sr2 and La, a coarser mesh of k-points may change the gradient by up to a quarter, or by 0.04 × 10²¹ V/m² where it is small.", "Where the asymmetry is near 1, Vzz's sign and axis say little.", "The remaining notes are on the crystal's structure and ground state.", "The ground state's bands, in r²SCAN, touch or overlap only slightly, and that functional can close a real gap."]}, "run_times": {"this_property": ["r²SCAN single point with electric field gradients, 2 runs (9 atoms): 19 s (960 k-points) and 27 s (2,112 k-points) on 16 vCPUs (AMD EPYC).", "r²SCAN single point (9 atoms, 480 k-points): 14 s on 16 vCPUs (AMD EPYC).", "Together these used 16 vCPU-minutes."]}}